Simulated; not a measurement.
{"formula": "K2Pt(SH)6", "space_group": "P-3", "property": "Bader charges", "method": {"name": "r²SCAN+rVV10, with Bader's analysis of the density", "program": "our DFT code", "known_error": "In our tests on over 100 crystals, our DFT code's and VASP's mean charges of an element differed by 0.01 e in the median, and by about 0.3 e at most, in perchlorates, where our DFT code's match a calculation with all the electrons."}, "notes": ["A Bader charge is not an oxidation state: in a salt it's usually smaller, and in an alloy it also counts how the atoms share the space.", "Our own script averages the atoms' charges, and gives any maximum of the density on a bond between two like atoms of a non-metal or metalloid to those atoms.", "The values leave out spin–orbit coupling.", "The remaining notes are on the crystal's structure and ground state.", "The gap in r²SCAN+rVV10 is typically 20 to 30% too narrow, by our tests."], "caution": "The crystal's structure or ground state is in some doubt; see the notes after the results.", "structure": {"cell": {"a": 7.312, "c": 5.954}, "sites": [["K", "2d", "1/3", "2/3", 0.1799], ["Pt", "1a", 0, 0, 0], ["H", "6g", 0.0815, 0.2846, 0.6132], ["S", "6g", 0.0986, 0.7874, 0.7858]], "relaxed_in": "r²SCAN+rVV10", "starting_structure": "a calculated one, made by putting other elements into a structure from the Materials Project or the Crystallography Open Database and relaxing it with the learned potential PET-OMat"}, "values": {"mean_charges_e": {"K": 0.85, "Pt": 0.58, "H": -0.01, "S": -0.37}, "mean_basin_volumes_Å3": {"K": 22.6, "Pt": 15.8, "H": 6.6, "S": 28.9}}, "ground_state": {"method": "r²SCAN+rVV10", "program": "our DFT code", "energy_above_hull_meV_per_atom": 9, "magnetic_order": "none"}, "notes_on_the_results": {"notes": ["The remaining notes are on the crystal's structure and ground state.", "The crystal's relaxation moved far from the starting structure."]}, "run_times": {"this_property": ["Our DFT code, r²SCAN+rVV10 single point with Bader charges (15 atoms, 175 k-points): 9 s on 16 vCPUs (Intel Xeon)."]}}